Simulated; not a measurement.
{"formula": "SmBS3", "space_group": "Pna2_1", "property": "piezoelectric response", "method": {"name": "r²SCAN, from the Berry phases and stresses of strained cells, the Born charges and the vibrations at Γ, at 0 K", "program": "our DFT code", "known_error": "In our tests of r²SCAN on three crystals like wurtzite, d₃₃ was 2 to 20% from the measured one, and a soft crystal's coefficients, or those whose electrons' and atoms' parts largely cancel, can be much further off; none of those tests used our PAW files with 4f in the core."}, "notes": ["The coefficients are the independent ones of one domain, in Voigt's notation, with x along a and y in the plane of a and b. e is for a held strain, and d for a free crystal. Both change sign in the inverted crystal.", "The remaining notes are on the crystal's structure and ground state.", "Sm is calculated as trivalent, with its 4f electrons held in the core, so their moment and levels are left out. Its PAW file is pslibrary's, regenerated with an added f projector that was set by agreement with VASP.", "Sm's empty 4f level may really lie below the conduction band, and narrow the gap.", "The gap in r²SCAN is usually too narrow, unless a real 4f level lies inside it."], "structure": {"cell": {"a": 7.389, "b": 6.078, "c": 8.854}, "sites": [["Sm", "4a", 0.1177, 0.0619, 0], ["B", "4a", 0.1435, 0.5998, 0.1697], ["S", "4a", 0.0043, 0.3867, 0.5082], ["S", "4a", 0.1741, 0.8318, 0.2976], ["S", "4a", 0.2061, 0.8655, 0.6988]], "relaxed_in": "r²SCAN", "starting_structure": "a measured one from the Crystallography Open Database"}, "values": {"largest_longitudinal_e_C_per_m2": 0.34, "largest_longitudinal_d_pC_per_N": 3.6, "largest_shear_d_pC_per_N": 8.5, "size_of_hydrostatic_d_pC_per_N": 2.3, "largest_longitudinal_g_mV_m_per_N": 32.5, "largest_thickness_coupling_k2_percent": 1.0, "largest_shear_thickness_coupling_k2_percent": 2.6, "largest_clamped_film_e31f_C_per_m2": 0.32, "largest_harvesting_figure_GPa": 0.94, "e_C_per_m2": {"e15": -0.34, "e24": -0.08, "e31": -0.18, "e32": -0.18, "e33": -0.02}, "d_pC_per_N": {"d15": -8.5, "d24": -2.0, "d31": -1.5, "d32": -2.4, "d33": 1.6}, "elastic_constants_GPa": {"C11": 84.6, "C12": 55.4, "C13": 48.8, "C22": 67.1, "C23": 44.5, "C33": 102, "C44": 42.9, "C55": 39.8, "C66": 33.4}}, "ground_state": {"method": "r²SCAN", "program": "our DFT code", "energy_above_hull_meV_per_atom": 0, "magnetic_order_without_4f_moments": "none"}, "notes_on_the_results": {"notes": ["The longitudinal e is largest in size along (x, y, z) = (0.81, 0.00, 0.58), at −0.34 C/m². Of that, +0.17 comes from the electrons with the atoms held, and −0.51 from the atoms' shifts.", "A plate's most nearly longitudinal thickness vibration has a coupling k² of up to 1.0%, with the plate's normal along (x, y, z) = (0.86, 0.00, 0.50). Along it, the static permittivity with the cell held is 12.2, and the stiffness against stretching is 102 GPa. A shear thickness vibration's k² is up to 2.6%, with the normal along a. Its motion is along (x, y, z) = (0.00, 0.00, 1.00), with an e of 0.34 C/m² in size and a stiffness at zero field of 39.8 GPa. The static permittivity along that normal is 12.2.", "In a film that its substrate holds in the plane, the transverse coefficient e₃₁,f, which is the charge on its faces for a stretch in the plane, is up to 0.32 C/m² in size, with the film's normal along (x, y, z) = (0.83, 0.00, 0.56). With that normal, e₃₁,f is +0.32 C/m² for a stretch along (x, y, z) = (−0.56, 0.00, 0.83), against +0.05 for one across that. Of the +0.32, +0.01 comes from the electrons with the atoms held, and +0.31 from the atoms' shifts, to which the vibration at 133 cm⁻¹ (70% S and 24% Sm, by kinetic energy) gives +0.20. The harvesting figure e₃₁,f²/ε is up to 0.94 GPa, with the normal along (x, y, z) = (0.83, 0.00, 0.56), where the film's relative permittivity is 12.4.", "In size, the largest longitudinal d is 3.6 pC/N, along (x, y, z) = (0.84, 0.00, 0.54). The largest voltage coefficient g of a plate with electrodes on its faces, which is d over the free crystal's permittivity, both along its normal, is 32.5 mV m/N, along (x, y, z) = (0.84, 0.00, 0.54). The largest shear coefficient of any cut is 8.5 pC/N in size, with the field along a, and the shear in a plane that contains the field. The hydrostatic coefficient, which is the polarisation that an equal pressure on all sides gives, is 2.3 pC/N in size. For a field along the polar axis, in whichever sense gives the larger result, the least of the three principal strain coefficients is −1.6 pC/N."]}, "run_times": {"this_property": ["Our DFT code, r²SCAN DFPT Γ-point phonons, permittivity and Born charges with their ground state (20 atoms, 54 k-points, 96-point k-mesh for the field's response in a reduced basis): 15 min on 16 vCPUs (AMD EPYC).", "Our DFT code, r²SCAN single point with Berry-phase polarisation, 7 runs (20 atoms, 48 k-points): 26 to 37 s each on 4 vCPUs (AMD EPYC), summing to 3.9 min.", "Together these used 4.3 vCPU-hours."]}}